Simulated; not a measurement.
{"material": "Al₀.₁₂₅Ga₀.₈₇₅As₀.₅₆₂₅P₀.₄₃₇₅/Ge₀.₉₆₈₇₅Sn₀.₀₃₁₂₅ on Ge(110)", "family": "junctions between semiconductors of different families", "design": {"substrate": "Ge", "face": "110", "first": "Al0.125Ga0.875As0.5625P0.4375", "second": "Ge0.96875Sn0.03125"}, "junction": "Al₀.₁₂₅Ga₀.₈₇₅As₀.₅₆₂₅P₀.₄₃₇₅/Ge₀.₉₆₈₇₅Sn₀.₀₃₁₂₅ on Ge(110)", "substrate": "Ge", "face": "110", "method": "VASP. Each layer is strained to the substrate's lattice and relaxed in r²SCAN+rVV10. Its band edges are HSE06's, plus the shift that spin–orbit coupling gives the valence edge in r²SCAN. A superlattice of the two, relaxed in r²SCAN, lines them up. An alloy's conduction edge is the centre of its lowest unfolded valley. Its valence edge comes from the centre of its cell's three top levels, split again by the standard three-band formula, with its parents' calculated splitting under this strain and the cell's own strength of spin–orbit coupling.", "check_against_measurements": {"summary": "Against 14 measured junctions between families, the barrier for holes missed by 0.38 eV on average and by up to 0.75. Ten have germanium or its tin alloy as one side, six of them from one laboratory, and all ten steps came out too large in size. Only two join a III–V to a II–VI, and both came out about 0.2 eV too small. The other two, with silicon and copper chloride, came out 0.6 eV too small, and silicon-rich layers were left out of these rules after that was seen. Ten were measured on (001), where the offset depends on the interface's make-up, and all were calculated on (110). Barriers for electrons missed by 0.34 on average, their changes were no better than predicting none, and the gaps weren't scored.", "properties": {"barrier for holes": {"bar": "missed, with values 0.38 eV off on average against a bar of 0.34, though its error in a change is 0.17 where predicting no change has 0.49", "least_change_taken_as_resolved": "0.65 eV"}}, "failed": {"barrier for electrons": "an error in a change of 0.34 eV, against a bar of 0.17 and 0.33 for predicting no change"}}, "limits": "The atoms are at rest and the interfaces abrupt. Each layer is taken as coherent and uniform, whether or not it could be grown so. This method's gaps are mostly too small, by up to about 0.3 eV in cubic III–V compounds, 0.5 in cubic II–VI ones and 0.9 in ZnO, so it can close a narrow gap that is really open. Real interfaces between families mix and dope each other, which is left out. Against the centre of the top levels in cells of 256 atoms, in r²SCAN without spin–orbit coupling, an alloy's valence edge was mostly within 0.04 eV, but up to 0.12 too low in alloys of very unlike anions, whose highest, partly localised level lay up to 0.18 above it. The small cell also mixes the valleys, so the conduction edge can lie 0.3 eV above the cell's lowest level, and is then uncertain by about 0.1.", "definition": "A barrier is the step in energy that a carrier meets in passing from the first layer into the second, as the mean of the superlattice's two interfaces. For electrons it is the second layer's conduction edge less the first's, and for holes the first layer's valence edge less the second's.", "barriers_eV": {"HSE06": {"electrons": -0.269, "holes": -0.824}, "HSE06 with spin–orbit coupling": {"electrons": -0.269, "holes": -0.883}}, "alignment_as_calculated": "of type I, with both carriers in the second layer, though its smaller barrier is near enough to zero for the method's error to change the type", "first_layer": {"material": "Al0.125Ga0.875As0.5625P0.4375", "cell": "one special quasirandom structure of 32 atoms", "unstrained_a_by_Vegards_law_A": 5.559, "mean_strain_in_plane_percent": 1.64, "strain_along_growth_axis_percent": -0.84, "mean_tensile_stress_in_plane_GPa": 2.8, "mean_bond_lengths_A": {"Al–As": 2.457, "Al–P": 2.387, "Ga–As": 2.457, "Ga–P": 2.39}, "band_gap_eV": {"HSE06": 1.77, "HSE06 with spin–orbit coupling": 1.731}, "HSE06_valleys_above_conduction_edge_eV": {"Γ": [0.0], "L": [0.06, 0.05, 0.28, 0.26], "X": [0.24, 0.24, 0.2], "Δ": [0.22, 0.22, 0.24]}, "splitting_of_top_two_valence_bands_from_its_parents_under_this_strain_eV": 0.14, "small_cells_own_highest_level_above_the_valence_edge_eV": 0.004, "structure_before_relaxing": {"cell_A": [[7.99, 0.0, 0.0], [0.0, 11.3, 0.0], [0.0, 0.0, 7.785]], "symbols": ["Al", "As", "Ga", "As", "Ga", "P", "Ga", "P", "Ga", "As", "Ga", "P", "Ga", "P", "Ga", "P", "Ga", "As", "Ga", "As", "Ga", "As", "Al", "As", "Ga", "As", "Ga", "As", "Ga", "P", "Ga", "P"], "positions_A": [[0.0, 0.0, 0.973], [0.0, 1.412, 2.92], [1.998, 2.825, 2.92], [1.998, 4.238, 0.973], [0.0, 0.0, 4.866], [0.0, 1.412, 6.812], [1.998, 2.825, 6.812], [1.998, 4.238, 4.866], [0.0, 5.65, 0.973], [0.0, 7.062, 2.92], [1.998, 8.475, 2.92], [1.998, 9.888, 0.973], [0.0, 5.65, 4.866], [0.0, 7.062, 6.812], [1.998, 8.475, 6.812], [1.998, 9.888, 4.866], [3.995, 0.0, 0.973], [3.995, 1.412, 2.92], [5.993, 2.825, 2.92], [5.993, 4.238, 0.973], [3.995, 0.0, 4.866], [3.995, 1.412, 6.812], [5.993, 2.825, 6.812], [5.993, 4.238, 4.866], [3.995, 5.65, 0.973], [3.995, 7.062, 2.92], [5.993, 8.475, 2.92], [5.993, 9.888, 0.973], [3.995, 5.65, 4.866], [3.995, 7.062, 6.812], [5.993, 8.475, 6.812], [5.993, 9.888, 4.866]]}, "structure_after_relaxing": {"cell_A": [[7.99, 0.0, 0.0], [0.0, 11.3, 0.0], [0.0, 0.0, 7.796]], "symbols": ["Al", "As", "Ga", "As", "Ga", "P", "Ga", "P", "Ga", "As", "Ga", "P", "Ga", "P", "Ga", "P", "Ga", "As", "Ga", "As", "Ga", "As", "Al", "As", "Ga", "As", "Ga", "As", "Ga", "P", "Ga", "P"], "positions_A": [[0.054, -0.014, 0.924], [0.015, 1.398, 2.935], [1.995, 2.863, 2.978], [1.99, 4.258, 0.955], [0.004, -0.056, 4.919], [0.017, 1.393, 6.808], [1.955, 2.805, 6.772], [1.989, 4.258, 4.898], [0.002, 5.703, 0.929], [0.016, 7.097, 2.938], [1.992, 8.548, 2.926], [1.99, 9.88, 0.951], [0.051, 5.656, 4.917], [0.013, 7.095, 6.805], [1.999, 8.464, 6.816], [1.992, 9.882, 4.893], [3.94, -0.049, 0.966], [3.98, 1.399, 2.939], [5.995, 2.822, 2.926], [6.001, 4.259, 0.947], [3.992, -0.093, 4.883], [3.983, 1.401, 6.807], [6.042, 2.756, 6.816], [5.998, 4.262, 4.898], [3.994, 5.691, 0.923], [3.978, 7.093, 2.939], [5.997, 8.501, 2.975], [5.999, 9.886, 0.954], [3.942, 5.645, 4.924], [3.981, 7.092, 6.805], [5.99, 8.421, 6.773], [5.999, 9.882, 4.896]]}}, "second_layer": {"material": "Ge0.96875Sn0.03125", "cell": "one special quasirandom structure of 32 atoms", "unstrained_a_by_Vegards_law_A": 5.678, "mean_strain_in_plane_percent": -0.49, "strain_along_growth_axis_percent": 0.32, "mean_tensile_stress_in_plane_GPa": -0.9, "mean_bond_lengths_A": {"Ge–Ge": 2.446, "Ge–Sn": 2.568}, "band_gap_eV": {"HSE06": 0.677, "HSE06 with spin–orbit coupling": 0.579}, "HSE06_valleys_above_conduction_edge_eV": {"L": [0.09, 0.09, 0.0, 0.0], "Γ": [0.05], "Δ": [0.32, 0.32, 0.27], "X": [0.48, 0.48, 0.4]}, "splitting_of_top_two_valence_bands_from_its_parents_under_this_strain_eV": 0.041, "small_cells_own_highest_level_above_the_valence_edge_eV": -0.001, "structure_before_relaxing": {"cell_A": [[7.99, 0.0, 0.0], [0.0, 11.3, 0.0], [0.0, 0.0, 8.054]], "symbols": ["Ge", "Ge", "Ge", "Ge", "Ge", "Ge", "Ge", "Ge", "Ge", "Ge", "Ge", "Ge", "Ge", "Ge", "Ge", "Ge", "Ge", "Ge", "Ge", "Ge", "Ge", "Ge", "Ge", "Ge", "Ge", "Ge", "Ge", "Ge", "Ge", "Sn", "Ge", "Ge"], "positions_A": [[0.0, 0.0, 1.007], [0.0, 1.412, 3.02], [1.998, 2.825, 3.02], [1.998, 4.238, 1.007], [0.0, 0.0, 5.034], [0.0, 1.412, 7.047], [1.998, 2.825, 7.047], [1.998, 4.238, 5.034], [0.0, 5.65, 1.007], [0.0, 7.062, 3.02], [1.998, 8.475, 3.02], [1.998, 9.888, 1.007], [0.0, 5.65, 5.034], [0.0, 7.062, 7.047], [1.998, 8.475, 7.047], [1.998, 9.888, 5.034], [3.995, 0.0, 1.007], [3.995, 1.412, 3.02], [5.993, 2.825, 3.02], [5.993, 4.238, 1.007], [3.995, 0.0, 5.034], [3.995, 1.412, 7.047], [5.993, 2.825, 7.047], [5.993, 4.238, 5.034], [3.995, 5.65, 1.007], [3.995, 7.062, 3.02], [5.993, 8.475, 3.02], [5.993, 9.888, 1.007], [3.995, 5.65, 5.034], [3.995, 7.062, 7.047], [5.993, 8.475, 7.047], [5.993, 9.888, 5.034]]}, "structure_after_relaxing": {"cell_A": [[7.99, 0.0, 0.0], [0.0, 11.3, 0.0], [0.0, 0.0, 8.055]], "symbols": ["Ge", "Ge", "Ge", "Ge", "Ge", "Ge", "Ge", "Ge", "Ge", "Ge", "Ge", "Ge", "Ge", "Ge", "Ge", "Ge", "Ge", "Ge", "Ge", "Ge", "Ge", "Ge", "Ge", "Ge", "Ge", "Ge", "Ge", "Ge", "Ge", "Sn", "Ge", "Ge"], "positions_A": [[0.0, 0.027, 1.023], [-0.0, 1.409, 3.021], [1.981, 2.804, 3.021], [1.981, 4.211, 1.023], [-0.0, 0.027, 5.018], [0.0, 1.411, 7.048], [1.998, 2.827, 7.048], [1.981, 4.211, 5.018], [-0.0, 5.656, 1.007], [0.0, 7.059, 3.021], [1.996, 8.475, 3.021], [1.982, 9.908, 1.022], [-0.0, 5.656, 5.034], [-0.0, 7.069, 7.048], [1.914, 8.555, 7.048], [1.982, 9.908, 5.019], [3.995, 0.004, 1.007], [3.995, 1.409, 3.021], [6.01, 2.804, 3.021], [6.009, 4.211, 1.023], [3.995, 0.004, 5.034], [3.995, 1.41, 7.048], [5.993, 2.827, 7.048], [6.009, 4.211, 5.018], [3.995, 5.575, 1.093], [3.995, 7.052, 3.021], [5.994, 8.475, 3.021], [6.009, 9.908, 1.022], [3.995, 5.575, 4.948], [3.995, 7.057, 7.048], [6.077, 8.555, 7.048], [6.009, 9.908, 5.019]]}}, "superlattice_before_relaxing": {"cell_A": [[7.99, 0.0, 0.0], [0.0, 11.3, 0.0], [0.0, 0.0, 31.702]], "symbols": ["Al", "As", "Ga", "As", "Ga", "P", "Ga", "P", "Ga", "As", "Ga", "P", "Ga", "P", "Ga", "P", "Ga", "As", "Ga", "As", "Ga", "As", "Al", "As", "Ga", "As", "Ga", "As", "Ga", "P", "Ga", "P", "Al", "As", "Ga", "As", "Ga", "P", "Ga", "P", "Ga", "As", "Ga", "P", "Ga", "P", "Ga", "P", "Ga", "As", "Ga", "As", "Ga", "As", "Al", "As", "Ga", "As", "Ga", "As", "Ga", "P", "Ga", "P", "Ge", "Ge", "Ge", "Ge", "Ge", "Ge", "Ge", "Ge", "Ge", "Ge", "Ge", "Ge", "Ge", "Ge", "Ge", "Ge", "Ge", "Ge", "Ge", "Ge", "Ge", "Ge", "Ge", "Ge", "Ge", "Ge", "Ge", "Ge", "Ge", "Sn", "Ge", "Ge", "Ge", "Ge", "Ge", "Ge", "Ge", "Ge", "Ge", "Ge", "Ge", "Ge", "Ge", "Ge", "Ge", "Ge", "Ge", "Ge", "Ge", "Ge", "Ge", "Ge", "Ge", "Ge", "Ge", "Ge", "Ge", "Ge", "Ge", "Ge", "Ge", "Sn", "Ge", "Ge"], "positions_A": [[0.054, 11.286, 0.924], [0.015, 1.398, 2.935], [1.995, 2.863, 2.978], [1.99, 4.258, 0.955], [0.004, 11.244, 4.919], [0.017, 1.393, 6.808], [1.955, 2.805, 6.772], [1.989, 4.258, 4.898], [0.002, 5.703, 0.929], [0.016, 7.097, 2.938], [1.992, 8.548, 2.926], [1.99, 9.88, 0.951], [0.051, 5.656, 4.917], [0.013, 7.095, 6.805], [1.999, 8.464, 6.816], [1.992, 9.882, 4.893], [3.94, 11.251, 0.966], [3.98, 1.399, 2.939], [5.995, 2.822, 2.926], [6.001, 4.259, 0.947], [3.992, 11.207, 4.883], [3.983, 1.401, 6.807], [6.042, 2.756, 6.816], [5.998, 4.262, 4.898], [3.994, 5.691, 0.923], [3.978, 7.093, 2.939], [5.997, 8.501, 2.975], [5.999, 9.886, 0.954], [3.942, 5.645, 4.924], [3.981, 7.092, 6.805], [5.99, 8.421, 6.773], [5.999, 9.882, 4.896], [0.054, 11.286, 8.72], [0.015, 1.398, 10.731], [1.995, 2.863, 10.774], [1.99, 4.258, 8.751], [0.004, 11.244, 12.715], [0.017, 1.393, 14.604], [1.955, 2.805, 14.568], [1.989, 4.258, 12.694], [0.002, 5.703, 8.724], [0.016, 7.097, 10.734], [1.992, 8.548, 10.721], [1.99, 9.88, 8.747], [0.051, 5.656, 12.713], [0.013, 7.095, 14.601], [1.999, 8.464, 14.612], [1.992, 9.882, 12.689], [3.94, 11.251, 8.762], [3.98, 1.399, 10.735], [5.995, 2.822, 10.722], [6.001, 4.259, 8.743], [3.992, 11.207, 12.679], [3.983, 1.401, 14.603], [6.042, 2.756, 14.612], [5.998, 4.262, 12.694], [3.994, 5.691, 8.718], [3.978, 7.093, 10.735], [5.997, 8.501, 10.771], [5.999, 9.886, 8.75], [3.942, 5.645, 12.72], [3.981, 7.092, 14.601], [5.99, 8.421, 14.568], [5.999, 9.882, 12.692], [0.0, 0.027, 16.615], [0.0, 1.409, 18.612], [1.981, 2.804, 18.612], [1.981, 4.211, 16.615], [0.0, 0.027, 20.61], [0.0, 1.411, 22.64], [1.998, 2.827, 22.64], [1.981, 4.211, 20.61], [0.0, 5.656, 16.599], [0.0, 7.059, 18.612], [1.996, 8.475, 18.612], [1.982, 9.908, 16.614], [0.0, 5.656, 20.626], [0.0, 7.069, 22.64], [1.914, 8.555, 22.64], [1.982, 9.908, 20.611], [3.995, 0.004, 16.599], [3.995, 1.409, 18.612], [6.01, 2.804, 18.612], [6.009, 4.211, 16.615], [3.995, 0.004, 20.626], [3.995, 1.41, 22.64], [5.993, 2.827, 22.64], [6.009, 4.211, 20.61], [3.995, 5.575, 16.685], [3.995, 7.052, 18.612], [5.994, 8.475, 18.612], [6.009, 9.908, 16.614], [3.995, 5.575, 20.54], [3.995, 7.057, 22.64], [6.077, 8.555, 22.64], [6.009, 9.908, 20.611], [0.0, 0.027, 24.67], [0.0, 1.409, 26.668], [1.981, 2.804, 26.668], [1.981, 4.211, 24.67], [0.0, 0.027, 28.665], [0.0, 1.411, 30.695], [1.998, 2.827, 30.695], [1.981, 4.211, 28.665], [0.0, 5.656, 24.654], [0.0, 7.059, 26.668], [1.996, 8.475, 26.668], [1.982, 9.908, 24.669], [0.0, 5.656, 28.681], [0.0, 7.069, 30.695], [1.914, 8.555, 30.695], [1.982, 9.908, 28.666], [3.995, 0.004, 24.654], [3.995, 1.409, 26.668], [6.01, 2.804, 26.668], [6.009, 4.211, 24.67], [3.995, 0.004, 28.681], [3.995, 1.41, 30.695], [5.993, 2.827, 30.695], [6.009, 4.211, 28.665], [3.995, 5.575, 24.74], [3.995, 7.052, 26.668], [5.994, 8.475, 26.668], [6.009, 9.908, 24.669], [3.995, 5.575, 28.595], [3.995, 7.057, 30.695], [6.077, 8.555, 30.695], [6.009, 9.908, 28.666]]}, "superlattice_after_relaxing": {"cell_A": [[7.99, 0.0, 0.0], [0.0, 11.3, 0.0], [0.0, 0.0, 31.702]], "symbols": ["Al", "As", "Ga", "As", "Ga", "P", "Ga", "P", "Ga", "As", "Ga", "P", "Ga", "P", "Ga", "P", "Ga", "As", "Ga", "As", "Ga", "As", "Al", "As", "Ga", "As", "Ga", "As", "Ga", "P", "Ga", "P", "Al", "As", "Ga", "As", "Ga", "P", "Ga", "P", "Ga", "As", "Ga", "P", "Ga", "P", "Ga", "P", "Ga", "As", "Ga", "As", "Ga", "As", "Al", "As", "Ga", "As", "Ga", "As", "Ga", "P", "Ga", "P", "Ge", "Ge", "Ge", "Ge", "Ge", "Ge", "Ge", "Ge", "Ge", "Ge", "Ge", "Ge", "Ge", "Ge", "Ge", "Ge", "Ge", "Ge", "Ge", "Ge", "Ge", "Ge", "Ge", "Ge", "Ge", "Ge", "Ge", "Ge", "Ge", "Sn", "Ge", "Ge", "Ge", "Ge", "Ge", "Ge", "Ge", "Ge", "Ge", "Ge", "Ge", "Ge", "Ge", "Ge", "Ge", "Ge", "Ge", "Ge", "Ge", "Ge", "Ge", "Ge", "Ge", "Ge", "Ge", "Ge", "Ge", "Ge", "Ge", "Ge", "Ge", "Sn", "Ge", "Ge"], "positions_A": [[0.053, 11.26, 0.981], [0.018, 1.301, 3.017], [1.99, 2.75, 3.022], [1.977, 4.167, 1.013], [0.003, 11.141, 4.975], [0.016, 1.309, 6.848], [1.953, 2.721, 6.795], [1.99, 4.178, 4.921], [0.001, 5.638, 0.938], [0.017, 7.008, 2.965], [1.994, 8.458, 2.939], [1.989, 9.875, 0.998], [0.051, 5.575, 4.949], [0.013, 7.006, 6.841], [1.999, 8.374, 6.84], [1.991, 9.787, 4.915], [3.938, 11.266, 0.913], [3.977, 1.302, 2.967], [6.0, 2.696, 2.957], [6.014, 4.162, 0.998], [3.991, 11.112, 4.911], [3.983, 1.317, 6.83], [6.042, 2.674, 6.829], [5.997, 4.18, 4.906], [3.996, 5.549, 1.064], [3.977, 7.003, 3.021], [5.994, 8.406, 2.992], [5.998, 9.889, 1.014], [3.941, 5.563, 4.992], [3.981, 7.006, 6.862], [5.99, 8.331, 6.801], [5.998, 9.786, 4.919], [0.053, 11.203, 8.756], [0.015, 1.313, 10.765], [1.994, 2.776, 10.79], [1.99, 4.173, 8.773], [0.004, 11.15, 12.743], [0.014, 1.331, 14.614], [1.945, 2.772, 14.628], [1.988, 4.166, 12.705], [0.001, 5.616, 8.762], [0.015, 7.016, 10.769], [1.992, 8.466, 10.726], [1.987, 9.799, 8.759], [0.049, 5.559, 12.741], [0.007, 7.023, 14.621], [1.999, 8.393, 14.617], [1.989, 9.792, 12.687], [3.939, 11.167, 8.788], [3.979, 1.311, 10.77], [5.995, 2.73, 10.733], [5.999, 4.172, 8.759], [3.991, 11.111, 12.716], [3.982, 1.352, 14.624], [6.046, 2.708, 14.644], [5.998, 4.171, 12.697], [3.993, 5.604, 8.764], [3.978, 7.013, 10.769], [5.996, 8.419, 10.787], [6.0, 9.805, 8.769], [3.943, 5.546, 12.737], [3.987, 7.021, 14.592], [5.99, 8.381, 14.618], [6.0, 9.795, 12.706], [0.004, 0.016, 16.584], [-0.004, 1.505, 18.534], [1.988, 2.913, 18.572], [1.989, 4.284, 16.547], [0.0, 0.134, 20.557], [0.001, 1.505, 22.599], [2.0, 2.919, 22.623], [1.98, 4.29, 20.587], [-0.004, 5.716, 16.6], [0.0, 7.154, 18.594], [1.993, 8.567, 18.617], [1.996, 9.884, 16.562], [0.0, 5.736, 20.595], [0.001, 7.16, 22.605], [1.913, 8.65, 22.625], [1.979, 10.008, 20.601], [3.992, -0.005, 16.658], [3.999, 1.506, 18.595], [6.003, 2.925, 18.582], [6.001, 4.275, 16.545], [3.996, 0.101, 20.607], [3.995, 1.501, 22.619], [5.991, 2.918, 22.63], [6.011, 4.291, 20.599], [3.998, 5.704, 16.551], [3.996, 7.151, 18.531], [5.998, 8.57, 18.613], [5.995, 9.885, 16.555], [3.996, 5.653, 20.457], [3.995, 7.145, 22.566], [6.078, 8.648, 22.619], [6.012, 10.008, 20.598], [0.001, 0.117, 24.627], [-0.0, 1.503, 26.622], [1.982, 2.901, 26.648], [1.983, 4.309, 24.648], [0.002, 0.134, 28.623], [0.008, 1.432, 30.696], [1.993, 2.859, 30.625], [1.983, 4.319, 28.644], [0.001, 5.751, 24.62], [-0.0, 7.15, 26.632], [1.995, 8.565, 26.667], [1.983, 9.997, 24.662], [0.004, 5.767, 28.651], [0.007, 7.122, 30.699], [1.923, 8.618, 30.691], [1.979, 10.009, 28.666], [3.996, 0.094, 24.625], [3.997, 1.505, 26.629], [6.01, 2.905, 26.652], [6.008, 4.309, 24.652], [3.995, 0.1, 28.633], [3.986, 1.441, 30.672], [5.997, 2.844, 30.628], [6.01, 4.317, 28.654], [3.995, 5.678, 24.688], [3.997, 7.147, 26.626], [5.997, 8.568, 26.651], [6.009, 9.998, 24.65], [3.994, 5.686, 28.563], [3.992, 7.09, 30.721], [6.073, 8.59, 30.64], [6.013, 10.009, 28.647]]}, "run_times": ["r²SCAN+rVV10 relaxation of a strained layer in VASP, 2 runs (32 atoms): 1,730 to 2,296 s each on 16 vCPUs (AMD EPYC).", "r²SCAN and HSE06 levels of a strained layer in VASP, 2 runs (32 atoms): 1,717 to 4,243 s each on 16 vCPUs (AMD EPYC, Intel Xeon).", "r²SCAN levels of a strained layer, without and with spin–orbit coupling, in VASP, 2 runs (32 atoms): 795 to 1,280 s each on 16 vCPUs (AMD EPYC).", "r²SCAN relaxation of the superlattice in VASP (128 atoms): 3,593 s on 60 vCPUs (AMD EPYC)."]}